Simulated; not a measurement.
{"formula": "NbCrAl", "space_group": "Amm2", "property": "electric field gradients and quadrupole couplings", "method": {"name": "r²SCAN", "program": "dft", "known_error": "In our tests on 74 crystals, none a known magnet or with a U, 83 quadrupole couplings lay typically 10% from the measured ones, but small ones can be far off, and in four salts with nearly degenerate d orbitals Fe's Mössbauer splittings were mostly 1.6 to 3 times too large."}, "notes": ["The gradients are for atoms at rest. Vzz is the tensor's principal value of largest size. A coupling is the size of eQVzz/h, for the isotope's tabulated quadrupole moment Q (Stone, IAEA, INDC(NDS)-0833, 2021). A site's number counts its element's sites in the structure's order.", "The remaining notes are on the crystal's structure and ground state.", "r²SCAN puts the magnetic metals Cr, Fe and Co too low in energy beside many of their compounds, so one that has been made can seem unstable, most of all where that element is among its competing phases.", "r²SCAN can give a metal moments that are too large, or that the real one lacks, and can choose the wrong order.", "r²SCAN's large moments on Cr made several metals' volumes over 5% too large in our tests."], "caution": "Some of these results are doubtful; see the notes after them.", "values": {"sites": {"Nb1": {"Vzz_1e21_V_per_m2": -2.39, "asymmetry": 0.7, "isotope": "93Nb", "quadrupole_coupling_size_MHz": 18.5, "highest_NQR_line_MHz": 2.95}, "Nb2": {"Vzz_1e21_V_per_m2": 3.82, "asymmetry": 0.22, "isotope": "93Nb", "quadrupole_coupling_size_MHz": 29.5, "highest_NQR_line_MHz": 4.9}, "Cr1": {"Vzz_1e21_V_per_m2": -1.68, "asymmetry": 0.94, "isotope": "53Cr", "quadrupole_coupling_size_MHz": 6.08, "highest_NQR_line_MHz": 3.46}, "Cr2": {"Vzz_1e21_V_per_m2": 1.33, "asymmetry": 0.59, "isotope": "53Cr", "quadrupole_coupling_size_MHz": 4.84, "highest_NQR_line_MHz": 2.56}, "Cr3": {"Vzz_1e21_V_per_m2": 2.31, "asymmetry": 0.51, "isotope": "53Cr", "quadrupole_coupling_size_MHz": 8.38, "highest_NQR_line_MHz": 4.37}, "Al1": {"Vzz_1e21_V_per_m2": -1.21, "asymmetry": 0.04, "Vzz_axis": "towards a neighbouring Cr", "isotope": "27Al", "quadrupole_coupling_size_MHz": 4.29, "highest_NQR_line_MHz": 1.29}, "Al2": {"Vzz_1e21_V_per_m2": -2.15, "asymmetry": 0.03, "Vzz_axis": "towards a neighbouring Cr", "isotope": "27Al", "quadrupole_coupling_size_MHz": 7.61, "highest_NQR_line_MHz": 2.28}}}, "structure": {"cell": {"a": 8.344, "b": 5.044, "c": 8.675}, "sites": [["Nb", "4c", 0.1847, 0, 0], ["Nb", "4c", 0.3037, 0, 0.3326], ["Cr", "2a", 0, 0, 0.5025], ["Cr", "2b", 0.5, 0, 0.8346], ["Cr", "4d", 0, 0.2304, 0.2556], ["Al", "4c", 0.2441, 0, 0.6718], ["Al", "4e", 0.5, 0.2442, 0.08]], "relaxed_in": "r²SCAN", "starting_structure": "a calculated one from the Materials Project"}, "ground_state": {"method": "r²SCAN", "program": "dft", "energy_above_hull_meV_per_atom": 110, "magnetic_order": "antiferromagnetic"}, "notes_on_the_results": {"notes": ["By Löwdin's projections, Al1's p orbital along the axis of Vzz holds 0.88 electrons, and the two across it 0.81 each on average; Al2's p orbital along the axis of Vzz holds 0.90 electrons, and the two across it 0.79 each on average. These counts move charge from anions to cations, so they compare only between sites with like neighbours, and to about 0.03 electron. In our tests an imbalance of under 0.2 electron followed the gradient poorly.", "At Nb1, Nb2, Cr1, Cr2 and Cr3, a coarser mesh of k-points may change the gradient by up to a quarter, or by 0.04 × 10²¹ V/m² where it is small.", "The gradients are those of the magnetic state, whose order, uneven filling of the orbitals or slight distortion can give a site a gradient or an asymmetry that the structure's symmetry forbids. Where it makes a site's atoms differ, the largest is given. Vzz runs from −2.15 to −1.59 at Al2 and from +1.96 to +2.31 at Cr3. An NQR line leaves out the hyperfine field of that order, which would split it.", "Where the asymmetry is near 1, Vzz's sign and axis say little.", "The remaining notes are on the crystal's structure and ground state.", "In its magnetic order, a distortion strains the crystal by up to 0.4% and shifts atoms by up to 0.03 Å, which is averaged out in the structure that is given."]}, "run_times": {"this_property": ["r²SCAN single point with electric field gradients, 2 runs (24 atoms, spin-polarised): 1.8 min (224 k-points) and 4.9 min (540 k-points) on 16 vCPUs (AMD EPYC).", "r²SCAN single point (24 atoms, 240 k-points, spin-polarised): 2.7 min on 16 vCPUs (AMD EPYC).", "Together these used 2.5 vCPU-hours."]}}